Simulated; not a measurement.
{"material": "amorphous SiO₂/largely crystalline HfO₂ with an oxide layer of 75% Zr and 25% Nd", "family": "dipole layers between amorphous silica and largely crystalline hafnia", "design": {"dopant": "Zr", "codopant": "Nd", "share": 25}, "added_cations_1e14_per_cm2": {"Nd": 1.81, "Zr": 5.44}, "method": "Learned potentials made this structure. NEP89 quenched the two films, and PET-MAD relaxed them, and then, with every mass set to 25 u, melted the middle of the stack at 5000 K, held it at 3200 K for 4.5 ps, cooled it to 1400 K in 9 ps and then to 100 K, and relaxed it. r²SCAN in our DFT code at 500 eV (PAW, Γ point, dipole correction) then relaxed it for up to 12 steps, towards 0.12 eV/Å. Atoms tagged 0 stayed where the potentials put them, and those tagged 2 moved as one body. The undoped stacks' and crystalline oxides' values were calculated beforehand in our DFT code, with the same PAW files. A threshold shift is the vacuum step of a blank, which is the same stack with a layer of HfO₂, less this stack's. The learned potential is poor for open 4f shells, so it melted La in place of Nd, and only the DFT relaxation tells the two apart. There Nd is trivalent, with its 4f electrons held in the core, so their levels are left out of the gap.", "check_against_measurements": "This method missed its check: for six elements, differences between mean shifts were 0.32 V off, where 0.25 was allowed and predicting no change gives 0.44. That supports a large change's direction, and not its size. The other quantities are unchecked. No measured shift was compared for Nd. No measured shift was compared for Zr.", "limits": "There is no silicon channel, gate metal or fixed charge, and the layer was put at the interface by hand. The potentials have no explicit long-range electrostatics. PET-MAD's energies favour large dipoles more than r²SCAN's do, so it probably exaggerates differences between layers. The slab's free faces can set its gap. The melt's height is fixed by an assumed volume for each oxide, which the added thickness mostly repeats.", "note": "This is one small glass. Its step scatters from glass to glass by 0.6 to 1.2 V, depending on the layer, so only the mean of many is a prediction. A state's shares are as our DFT code divides it among the atoms, and another division would give other shares.", "caution": "Some of these results are doubtful; see the notes after them.", "zero_of_the_shifts": "The blank only adds HfO₂ to HfO₂, which should shift nothing, yet its vacuum step lies 0.26 ± 0.05 V from that of the stack with no layer, for an unknown cause. So the zero of these shifts is unsure by about that much, and those from the blank were mostly more negative than the measured ones. This layer's mean shift is negative from the blank and positive from the stack with no layer, so the calculation doesn't show which way it moves a threshold.", "threshold_shift_of_all_cells_V": {"mean": -0.208, "standard_error": 0.073, "cells": 128, "mean_from_the_stack_with_no_layer": 0.056}, "r2SCAN": {"vacuum_step_hafnia_less_silica_eV": -1.505, "slab_gap_eV": 4.201, "highest_filled_state_shares": {"O": 0.94, "Si": 0.01, "Hf": 0.01, "Zr": 0.03, "Nd": 0.01}, "lowest_empty_state_shares": {"O": 0.34, "Si": 0.0, "Hf": 0.21, "Zr": 0.45, "Nd": 0.0}, "threshold_shift_V": 0.077, "largest_force_left_eV_per_angstrom": 0.569, "dopants": {"Nd": {"effective_coordination_number": 5.97, "oxygen_bond_angstrom": 2.391, "share_of_its_oxygens_on_Si": 0.43, "share_of_its_oxygens_on_Hf": 0.5}, "Zr": {"effective_coordination_number": 5.28, "oxygen_bond_angstrom": 2.074, "share_of_its_oxygens_on_Si": 0.25, "share_of_its_oxygens_on_Hf": 0.54}}, "Si_O_Si_bridges": 43, "oxygens_on_one_Si": 10, "O_O_bonds": 0}, "structure_from_the_learned_potentials": {"cell_angstrom": [10.5, 10.5, 29.0], "elements": "O Si Si Si O O O Si O O O Si Si O Si O Si Si Si O Si O O Si O O O Si Si O O O O O Si O O Si O O Si O O O O Si O O Si O O O O Si O Si O O O Si Si O O Si O O O O O O O O O O O O O O O Hf O O O Hf O O O Hf O O Hf O Hf O O O O Hf O O O Hf O O Hf O O Hf Hf Hf O O O Hf O Hf O O O O O Hf Hf Hf Hf O O O Hf Hf O O Hf O O O Hf Hf Hf O Hf O O O O O O Zr O O Zr O O O Zr Zr O Nd O O O Zr Zr O Nd O O", "tags": "00111100000110111001000110100110001110100111110011010100111110001101111012212111111212121221211121122221122121122121221212122111122212221121222111111111111111111111111", "positions_angstrom": [[3.377, 3.662, 5.894], [4.443, 4.417, 6.878], [7.022, 6.408, 9.138], [3.6, 0.509, 12.444], [6.16, 4.682, 12.842], [2.143, 7.838, 12.086], [4.053, 10.207, 8.343], [3.452, 9.07, 7.34], [10.32, 10.194, 5.708], [0.429, 7.787, 6.991], [9.6, 4.135, 7.206], [3.491, 9.187, 15.175], [4.674, 0.315, 9.735], [0.727, 4.237, 5.25], [1.763, 4.62, 14.813], [4.206, 1.84, 9.745], [0.71, 7.911, 11.33], [1.226, 7.245, 8.339], [0.24, 4.218, 8.324], [10.46, 1.456, 18.132], [5.361, 7.169, 6.822], [0.87, 9.965, 8.163], [9.397, 2.346, 5.217], [8.825, 6.394, 11.449], [0.876, 1.152, 9.968], [4.699, 8.564, 6.436], [8.018, 2.378, 10.622], [9.644, 3.925, 5.619], [10.428, 0.563, 8.838], [10.398, 9.154, 11.97], [9.0, 0.166, 9.591], [4.219, 6.012, 6.755], [7.773, 5.666, 7.85], [6.551, 6.678, 5.83], [1.322, 2.155, 11.136], [4.86, 1.478, 12.728], [10.0, 3.801, 9.643], [0.819, 9.331, 6.662], [0.382, 3.799, 14.644], [2.749, 7.837, 8.178], [1.814, 3.294, 6.097], [8.322, 6.931, 9.982], [2.233, 1.349, 12.208], [3.497, 10.173, 13.863], [4.356, 4.129, 11.048], [2.974, 6.886, 13.094], [6.019, 4.172, 6.485], [0.948, 5.666, 8.436], [7.761, 0.756, 10.492], [6.322, 0.325, 9.833], [9.992, 1.498, 7.584], [10.433, 6.517, 11.59], [1.41, 1.772, 5.687], [3.695, 3.35, 9.834], [2.364, 9.515, 6.212], [7.235, 5.285, 6.34], [3.185, 7.721, 14.515], [2.137, 3.318, 10.344], [0.794, 7.954, 9.728], [9.243, 3.381, 10.985], [5.292, 5.269, 11.668], [4.112, 3.984, 8.403], [5.928, 7.349, 8.35], [10.37, 1.303, 6.003], [6.139, 5.743, 10.33], [10.448, 2.693, 11.85], [1.483, 3.366, 7.695], [8.128, 7.059, 12.705], [4.01, 10.151, 11.096], [8.664, 4.73, 11.657], [4.294, 6.424, 12.312], [8.346, 4.826, 5.224], [3.573, 6.416, 18.174], [3.507, 5.233, 21.966], [0.006, 10.482, 21.962], [8.7, 1.332, 20.061], [7.006, 7.761, 21.775], [5.315, 6.672, 20.165], [1.987, 9.062, 19.264], [3.545, 7.779, 19.686], [8.878, 6.618, 16.466], [1.802, 1.266, 19.941], [3.263, 3.722, 17.91], [0.007, 3.759, 23.351], [6.455, 6.784, 15.088], [8.755, 2.466, 23.723], [7.246, 9.291, 17.662], [1.756, 1.096, 22.245], [1.736, 1.692, 16.362], [5.255, 7.718, 23.731], [3.507, 3.758, 23.348], [8.585, 1.17, 16.486], [5.258, 1.095, 22.245], [6.807, 1.41, 18.179], [10.412, 9.428, 17.855], [5.326, 3.935, 16.465], [3.505, 2.507, 21.762], [7.019, 7.873, 19.539], [7.129, 4.08, 18.133], [1.76, 4.906, 23.782], [3.506, 10.48, 21.959], [8.756, 6.351, 22.262], [1.756, 2.465, 23.716], [5.388, 1.367, 15.804], [1.803, 5.232, 18.425], [8.757, 10.162, 23.779], [0.007, 5.235, 21.97], [5.269, 5.168, 18.119], [0.005, 9.015, 23.358], [1.636, 0.228, 17.975], [5.165, 3.907, 19.688], [5.256, 2.464, 23.717], [10.499, 2.511, 21.764], [3.705, 2.585, 16.256], [5.257, 4.905, 23.781], [0.014, 8.059, 19.599], [10.497, 7.762, 21.776], [8.754, 7.719, 23.737], [1.81, 3.852, 19.955], [7.005, 2.509, 21.763], [8.776, 3.849, 16.293], [8.756, 1.099, 22.248], [6.973, 2.769, 19.754], [5.258, 6.347, 22.259], [7.008, 3.758, 23.35], [8.728, 9.13, 19.761], [5.231, 1.418, 20.191], [1.787, 6.604, 20.141], [10.5, 2.828, 19.685], [3.506, 9.014, 23.354], [7.008, 5.234, 21.967], [1.758, 10.161, 23.776], [8.764, 0.189, 18.336], [5.255, 10.161, 23.777], [1.754, 7.719, 23.729], [8.758, 4.907, 23.783], [8.861, 5.283, 18.017], [3.523, 2.516, 19.669], [7.006, 9.013, 23.357], [8.786, 3.86, 19.876], [1.756, 6.348, 22.259], [7.007, 10.481, 21.962], [3.504, 7.759, 21.774], [8.746, 6.622, 19.877], [1.96, 5.72, 13.619], [1.703, 5.46, 16.232], [7.25, 9.83, 14.481], [6.423, 1.031, 13.815], [7.734, 0.311, 12.09], [6.748, 6.603, 18.01], [9.183, 9.838, 13.396], [5.087, 9.066, 19.16], [7.372, 2.612, 14.398], [9.394, 8.496, 14.851], [7.124, 2.697, 16.463], [10.3, 2.18, 15.736], [4.852, 9.238, 16.079], [7.838, 5.178, 14.147], [2.283, 9.471, 16.264], [0.273, 6.7, 18.167], [3.671, 1.058, 17.991], [7.495, 8.12, 15.816], [5.391, 10.397, 17.666], [10.09, 0.841, 14.269], [0.615, 7.618, 16.003], [0.091, 4.158, 18.097], [3.021, 3.61, 14.771]]}, "structure_after_r2SCAN": {"cell_angstrom": [10.5, 10.5, 29.0], "elements": "O Si Si Si O O O Si O O O Si Si O Si O Si Si Si O Si O O Si O O O Si Si O O O O O Si O O Si O O Si O O O O Si O O Si O O O O Si O Si O O O Si Si O O Si O O O O O O O O O O O O O O O Hf O O O Hf O O O Hf O O Hf O Hf O O O O Hf O O O Hf O O Hf O O Hf Hf Hf O O O Hf O Hf O O O O O Hf Hf Hf Hf O O O Hf Hf O O Hf O O O Hf Hf Hf O Hf O O O O O O Zr O O Zr O O O Zr Zr O Nd O O O Zr Zr O Nd O O", "tags": "00111100000110111001000110100110001110100111110011010100111110001101111012212111111212121221211121122221122121122121221212122111122212221121222111111111111111111111111", "positions_angstrom": [[3.377, 3.662, 5.894], [4.443, 4.417, 6.878], [6.995, 6.349, 9.131], [3.716, 0.522, 12.327], [6.074, 4.481, 12.605], [2.188, 7.688, 11.823], [4.053, 10.207, 8.343], [3.452, 9.07, 7.34], [10.32, 10.194, 5.708], [0.429, 7.787, 6.991], [9.6, 4.135, 7.206], [3.754, 8.97, 14.874], [4.72, 0.327, 9.68], [0.727, 4.237, 5.25], [2.371, 4.409, 14.478], [4.222, 1.841, 9.745], [0.68, 7.914, 11.275], [1.226, 7.245, 8.339], [0.24, 4.218, 8.324], [11.035, 0.976, 17.769], [5.361, 7.169, 6.822], [0.87, 9.965, 8.163], [9.397, 2.346, 5.217], [8.72, 6.332, 11.689], [0.817, 1.048, 10.05], [4.699, 8.564, 6.436], [8.079, 2.325, 10.582], [9.644, 3.925, 5.619], [10.428, 0.563, 8.838], [10.571, 9.285, 11.837], [8.982, 0.089, 9.445], [4.219, 6.012, 6.755], [7.773, 5.666, 7.85], [6.551, 6.678, 5.83], [1.322, 2.107, 11.138], [5.003, 1.458, 12.601], [9.964, 3.875, 9.656], [0.819, 9.331, 6.662], [1.046, 3.52, 14.418], [2.749, 7.837, 8.178], [1.814, 3.294, 6.097], [8.087, 6.885, 10.261], [2.354, 1.367, 12.147], [3.766, 10.098, 13.694], [4.078, 4.17, 11.036], [3.163, 6.786, 12.727], [6.019, 4.172, 6.485], [0.948, 5.666, 8.436], [7.82, 0.711, 10.384], [6.354, 0.344, 9.763], [9.992, 1.498, 7.584], [10.291, 6.65, 11.768], [1.41, 1.772, 5.687], [3.608, 3.32, 9.778], [2.364, 9.515, 6.212], [7.235, 5.285, 6.34], [3.356, 7.57, 14.159], [2.036, 3.225, 10.214], [0.636, 7.888, 9.681], [9.26, 3.361, 10.992], [5.271, 5.154, 11.44], [4.112, 3.984, 8.403], [5.928, 7.349, 8.35], [10.37, 1.303, 6.003], [6.102, 5.37, 10.048], [10.462, 2.668, 11.847], [1.483, 3.366, 7.695], [8.042, 6.797, 13.083], [4.083, 10.115, 11.017], [8.674, 4.66, 11.772], [4.549, 6.554, 11.95], [8.346, 4.826, 5.224], [4.207, 5.973, 17.815], [4.126, 4.853, 21.575], [0.625, 10.102, 21.572], [9.302, 0.929, 19.658], [7.625, 7.38, 21.384], [5.917, 6.281, 19.803], [2.686, 8.676, 18.847], [4.165, 7.356, 19.299], [9.372, 6.211, 15.897], [2.404, 0.903, 19.598], [3.94, 3.377, 17.482], [0.626, 3.379, 22.96], [6.63, 6.316, 15.44], [9.374, 2.085, 23.332], [7.84, 8.782, 17.104], [2.376, 0.716, 21.854], [2.404, 1.428, 16.094], [5.875, 7.338, 23.34], [4.126, 3.378, 22.957], [9.222, 0.751, 16.062], [5.877, 0.715, 21.854], [7.415, 0.846, 17.81], [10.99, 8.93, 17.582], [6.014, 3.583, 15.92], [4.124, 2.126, 21.371], [7.635, 7.393, 19.21], [7.716, 3.446, 17.661], [2.38, 4.525, 23.391], [4.126, 10.1, 21.568], [9.376, 5.971, 21.872], [2.375, 2.085, 23.325], [5.896, 0.963, 15.529], [2.39, 4.866, 17.986], [9.376, 9.782, 23.388], [0.626, 4.855, 21.579], [5.92, 4.751, 17.612], [0.625, 8.635, 22.967], [2.246, -0.178, 17.7], [5.79, 3.511, 19.23], [5.876, 2.084, 23.326], [11.118, 2.13, 21.373], [4.253, 2.263, 15.846], [5.876, 4.524, 23.39], [0.515, 7.556, 19.252], [11.117, 7.382, 21.385], [9.373, 7.339, 23.346], [2.401, 3.47, 19.484], [7.624, 2.128, 21.372], [9.241, 3.476, 15.796], [9.375, 0.718, 21.857], [7.579, 2.302, 19.344], [5.878, 5.967, 21.868], [7.627, 3.377, 22.96], [9.236, 8.733, 19.376], [5.86, 1.042, 19.812], [2.359, 6.222, 19.711], [11.107, 2.426, 19.263], [4.126, 8.633, 22.963], [7.628, 4.853, 21.576], [2.377, 9.78, 23.385], [9.331, -0.304, 17.931], [5.875, 9.78, 23.386], [2.373, 7.339, 23.338], [9.378, 4.526, 23.392], [9.427, 4.78, 17.424], [4.162, 2.143, 19.268], [7.626, 8.633, 22.966], [9.42, 3.483, 19.363], [2.376, 5.968, 21.868], [7.627, 10.1, 21.572], [4.124, 7.378, 21.383], [9.424, 6.282, 19.711], [2.381, 5.448, 13.214], [2.326, 5.298, 15.86], [7.586, 9.544, 14.2], [6.585, 0.658, 13.482], [7.924, 0.136, 11.912], [7.616, 5.896, 17.901], [9.596, 10.011, 13.394], [5.748, 8.606, 18.773], [7.723, 2.14, 13.985], [9.965, 8.469, 14.544], [7.705, 2.092, 16.079], [10.978, 2.017, 15.587], [5.125, 8.914, 15.721], [7.552, 4.671, 14.126], [2.566, 9.19, 15.952], [0.698, 6.18, 17.79], [4.278, 0.638, 17.684], [7.977, 7.687, 15.155], [5.956, 9.901, 17.259], [10.846, 0.813, 14.04], [1.011, 7.323, 15.719], [0.746, 3.611, 17.492], [3.66, 3.439, 14.442]]}, "notes_on_the_results": {"known_limit": "Where our DFT code holds a lanthanide's 4f shell in the core, it uses pslibrary's PAW files with an added f projector. That projector was set by agreement with VASP, so a repeat in VASP isn't wholly independent. "}, "run_times": ["melt and quench of 2 cells with the learned potential PET-MAD, 64 runs (167 atoms): 2,151 to 5,577 s each on 4 vCPUs (AMD EPYC, Intel Xeon).", "r²SCAN relaxation in our DFT code, 128 runs (167 atoms): 138 to 775 s each on 16 vCPUs (AMD EPYC, Intel Xeon).", "HSE06 single point in our DFT code, 4 runs (167 atoms): 468 to 963 s each on 16 vCPUs (AMD EPYC, Intel Xeon)."]}